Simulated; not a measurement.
{"formula": "Ge3SiO8", "space_group": "P3_221", "property": "a calculation that gave no result", "of": {"calculation": "a search for hops in a learned potential", "settings": {"ion": "O", "by": "interstitial"}}, "method": {"name": "a search for hops in a learned potential, for the crystal as relaxed in r²SCAN", "program": "UPET 0.3.1, and the DFT code"}, "notes": ["The remaining notes are on the crystal's structure and ground state.", "The gap in r²SCAN is typically 20 to 30% too narrow, by our tests."], "structure": {"cell": {"a": 9.944, "c": 5.6}, "sites": [["Ge", "3a", 0.2703, 0, "2/3"], ["Ge", "6c", 0.2274, 0.73, 0.0142], ["Si", "3a", 0.7774, 0, "2/3"], ["O", "6c", 0.0523, 0.7101, 0.109], ["O", "6c", 0.0579, 0.1987, 0.0944], ["O", "6c", 0.1476, 0.4494, 0.4339], ["O", "6c", 0.1943, 0.5485, 0.9233]], "relaxed_in": "r²SCAN", "starting_structure": "an ordered model of a disordered alloy, made by putting other elements into a structure from the Materials Project or the Crystallography Open Database and relaxing it with the learned potential PET-OMat"}, "ground_state": {"method": "r²SCAN", "program": "dft", "energy_above_hull_meV_per_atom": 51, "magnetic_order": "none"}, "notes_on_the_results": {"notes": ["No barrier is given for interstitial O, since the search in the learned potential failed to reach the saddle of a hop that may decide the barrier, and a second search, in PET-OMat, gave no sound path either. So DFT had no sound path to calculate. The search ran in the learned potential PET-MAD, in a supercell of 72 atoms that repeats every 9.9 Å, with the crystal's lattice held. The interstitial and its saddles were then relaxed again in a cell of 216 atoms (15.0 Å), whose energies are given. The potential has no notion of charge. The interstitial can rest in several forms. Form A is at (0.50, 0.13, 0.44), with 1 Ge at 1.77 Å and 1 O at 1.48 Å. Form B, which is 0.02 eV higher, is at (0.50, 0.13, 0.21), with 1 Ge at 1.77 Å and 1 O at 1.47 Å. Form C, which is 0.08 eV higher, is at (0.36, 0.36, 0.09), with 1 Si at 1.65 Å and 1 O at 1.48 Å. Form D, which is 0.08 eV higher, is at (0.01, 0.13, 0.21), with 1 Ge at 1.77 Å and 1 O at 1.47 Å. Form E, which is 0.14 eV higher, is at (0.24, 0.48, 0.41), with 1 Ge at 1.79 Å and 1 O at 1.46 Å. Form F, which is 0.13 eV higher, is at (0.55, 0.27, 0.06), with 1 Ge at 1.79 Å and 1 O at 1.48 Å. Form G, which is 0.20 eV higher, is at (0.03, 0.26, 0.07), with 1 Ge at 1.79 Å and 1 O at 1.46 Å. Form H, which is 0.20 eV higher, is a pair of O atoms 1.46 Å apart that share one O2 site. Energies are counted from the interstitial's lowest form. The interstitial's lowest hops are one from form B to form F, in which 2 atoms move together, by 0.94 and 0.78 Å, with its saddle at 0.61 eV; one from form D to form H, in which 2 atoms move together, by 0.95 and 0.80 Å, at 0.85 eV; one from form D to form G, in which 2 atoms move together, by 0.91 and 0.80 Å, at 0.86 eV; one from form B to form F, in which 2 atoms move together, by 2.78 and 0.78 Å, at 1.48 eV in the smaller cell; one from form E to form F, in which 2 atoms move together, by 3.05 and 0.78 Å, at 1.55 eV in the smaller cell. A saddle that is given only for the smaller cell couldn't be followed into the larger. Of 80 candidate hops, 22 were followed to a saddle. As the potential relaxes them, without DFT, the hops that it followed to a saddle cross the crystal along c at 1.66 eV, which is at best an upper limit. That figure doesn't count as a value. Halfway along, and roughly relaxed by the potential in the smaller cell, 2 hops whose saddles weren't reached lie at 0.09 eV and 0.25 eV. The search broke down there, so that is no result. One of their bands had its highest image at 7.38 eV when given up, which is no result either. The search was then repeated with PET-OMat as the potential. As the potential relaxes them, without DFT, the hops that it followed to a saddle cross the crystal along c at 0.75 eV, which is at best an upper limit. That figure doesn't count as a value. Halfway along, and roughly relaxed by the potential in the smaller cell, one hop whose saddle wasn't reached lies at 0.44 eV. The search broke down there, so that is no result. Its band had its highest image at 15.29 eV when given up, which is no result either. Every barrier, place, length and energy here, but the perfect crystal's, comes from structures that the learned potential relaxed and DFT didn't. Fixed settings of the search for hops, unless a run says otherwise: BFGS relaxes the defect's forms to 0.015 eV/Å or for 150 steps, whichever comes first. A band starts with 5 to 9 images between its ends, and has springs of 1 eV/Å² and the improved tangent. FIRE moves it to 0.3 eV/Å or for 25 steps, and then, with its top image climbing and looser limits for the others, to 0.04 eV/Å or for 80 steps. A band that passes a resting place is split there. A top image that hasn't settled is then moved on its own, by BFGS. A hop is given up if its ends relax to other places, if over 0.12 eV/Å is left on its top image, or if an atom jumps over 2.2 Å between images. In a larger cell BFGS relaxes each form and saddle to 0.01 eV/Å or for 110 steps, with a saddle kept from moving along its band. Any band still running 120 minutes into the search is stopped, and so is any relaxation at 180 minutes. Within one search, any second potential only recalculates the energies, with no atom moved, and its figures aren't given here."]}, "run_times": {"this_calculation": ["The learned potential PET-MAD, relaxations and nudged elastic bands for an interstitial's hops (73 atoms, at least 22 paths, minima and saddles relaxed again with 217 atoms): 2.1 h on 16 vCPUs (AMD EPYC).", "The learned potential PET-OMat, relaxations and nudged elastic bands for an interstitial's hops (73 atoms, at least 33 paths, minima and saddles relaxed again with 217 atoms): 2.1 h on 16 vCPUs (AMD EPYC).", "Together these used 67 vCPU-hours."]}}